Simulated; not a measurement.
{"formula": "Sm3Os2O10", "space_group": "P-1", "property": "band gap", "method": {"name": "HSE06, without phonons or spin–orbit coupling", "program": "our DFT code", "known_error": "In our one test on a magnet of a 4d or 5d metal HSE06's gap was about 2 eV wider than the measured one, and in 44 magnetic insulators of 3d metals it missed by 0.7 eV on average."}, "notes": ["Whether the gap is direct is judged in the zone of the magnetic cell, which is twice as large as the crystal's primitive cell and folds its bands.", "Real 4f levels can lie within the gap, and absorb light below it.", "HSE06 with spin–orbit coupling isn't set up here for magnets.", "Spin–orbit coupling, which is left out, may change this gap.", "An atomic sphere holds only a third to three quarters of a 4d or 5d ion's spin.", "The remaining notes are on the crystal's structure and ground state.", "Sm is calculated as trivalent, with its 4f electrons held in the core, so their moment and levels are left out. Its PAW file is pslibrary's, regenerated with an added f projector that was set by agreement with VASP.", "Without a U, r²SCAN can turn an insulating oxide or halide with moments into a metal.", "The ground state's values with spin–orbit coupling are our DFT code's without it, plus the changes that VASP finds in r²SCAN, since our DFT code can't add it with our PAW files that hold 4f electrons in the core.", "The magnetic orders were compared without spin–orbit coupling, which is strong on Os, and can change which is lowest.", "r²SCAN can give a metal moments that are too large, or that the real one lacks, and can choose the wrong order."], "caution": "Some of these results are doubtful; see the notes after them.", "values": {"band_gap_eV": 0.14, "gap_type": "indirect", "least_direct_gap_eV": 0.31, "band_gap_with_spin_orbit_eV": null, "sizes_of_the_largest_moments_within_atomic_spheres_μB": {"Os": 0.66, "O": 0.1}}, "structure": {"cell": {"a": 5.406, "b": 5.427, "c": 7.019, "alpha": 72.38, "beta": 71.71, "gamma": 89.49}, "sites": [["Sm", "1a", 0, 0, 0], ["Sm", "2i", 0.258, 0.7497, 0.5132], ["Os", "2i", 0.3636, 0.3677, 0.1746], ["O", "2i", 0.0837, 0.5748, 0.1914], ["O", "2i", 0.1063, 0.0699, 0.2841], ["O", "2i", 0.3116, 0.3454, 0.4668], ["O", "2i", 0.3801, 0.8691, 0.7733], ["O", "2i", 0.385, 0.3209, 0.9032]], "relaxed_in": "r²SCAN", "starting_structure": "a guess, made by putting other elements into another crystal's structure, and relaxing or resizing it with learned potentials"}, "ground_state": {"method": "r²SCAN", "program": "our DFT code", "energy_above_hull_meV_per_atom": 3, "band_gap_eV": 0.0, "band_gap_with_spin_orbit_eV": 0.0, "magnetic_order_without_4f_moments": "antiferromagnetic", "kind_of_order_is_decided_in_this_method": false}, "notes_on_the_results": {"notes": ["HSE06 can hold up moments and open a false gap in a compound of a 4d or 5d metal that is really a metal, as many ruthenates and molybdates are.", "The remaining notes are on the crystal's structure and ground state.", "The crystal's relaxation began in space group C2/m with 15 atoms in the primitive cell, and didn't keep that symmetry.", "The magnetic order is undecided, since the lowest states are too close to rank with confidence.", "The pattern of the opposed spins is in doubt, since the order that was lowest in rougher runs seems to lack a change of structure by which the ground state gained.", "Against the structure on which the magnetic orders were first compared, the lowest one's relaxation strains the crystal by up to 2.4% and shifts atoms by up to 0.34 Å."]}, "run_times": {"this_property": ["Our DFT code, HSE06 single point with band energies, 3 runs (30 atoms, 60 k-points, spin-polarised): from 18 min (bands at 8 k-points) to 28 min (bands at 7 k-points) on 32 vCPUs, summing to 71 min.", "Our DFT code, PBEsol+U single point, 4 runs (30 atoms, 8 k-points, spin-polarised): 8 to 17 s each on 4 vCPUs (AMD EPYC), summing to 52 s.", "Our DFT code, PBEsol+U search for the lowest filling of the orbitals (30 atoms, 8 k-points, spin-polarised, light settings): 52 s on 4 vCPUs (AMD EPYC).", "Together these used 38 vCPU-hours."]}}